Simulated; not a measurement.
{"formula": "YCo2Si4", "space_group": "Pnma", "property": "orbital make-up of the electronic states", "method": {"name": "r²SCAN, with Löwdin's projections of the states", "program": "our DFT code", "known_error": "In our tests on 61 crystals, our DFT code and VASP agreed within 0.05 eV on a centre and 1 point on a share nine times in ten, but another choice of orbitals often changes a share by 10 to 60% of itself, and typically moves a centre by 0.1 eV, or by 0.3 for an early metal's d and 0.7 for a metal's p."}, "notes": ["Our DFT code projects the states on free atoms' orbitals, made orthogonal by Löwdin's method, and our own script averages over energy, so counts and shares are approximate.", "A shell's centre is the mean energy of the middle 80% of its filled states, over all its element's atoms, and its marks are the means around their 10% and 90% points. Its count includes its share of the bonds, so a formally empty shell has one too.", "Energies are from the Fermi level, and states are counted down to −12 eV, or −17 for Y 4d and Si 3p. A shell may have gaps between its marks, so its centre is a mean and needn't be a level. Weight in a distant band can pull a mark far out, and the centre too.", "Densities of states are of both spins, and are converged to about 5%, except beside narrow peaks and in dips. Those at the Fermi level are averaged over about 0.1 eV, so beside a steep edge they take in its tail.", "The rest of the states lies in shells that aren't named, such as most elements' outer s, or in no orbital, as between the atoms. Most metals' empty p shells aren't projected on, so their neighbours' counts and shares take in part of that weight.", "The d shell of Y is wide enough to take in part of the neighbours' states, so its weight in the filled states and at the Fermi level can be too high.", "The remaining notes are on the crystal's structure and ground state.", "r²SCAN puts the magnetic metals Cr, Fe and Co too low in energy beside many of their compounds, so one that has been made can seem unstable, most of all where that element is among its competing phases."], "values": {"filled_shells": {"Y 4d": {"electrons_per_atom": 2.6, "centre_eV": -3.58, "lower_mark_eV": -8.9, "upper_mark_eV": -0.8}, "Co 3d": {"electrons_per_atom": 8.1, "centre_eV": -2.16, "lower_mark_eV": -4.3, "upper_mark_eV": -1.0}, "Si 3p": {"electrons_per_atom": 2.7, "centre_eV": -4.2, "lower_mark_eV": -8.8, "upper_mark_eV": -1.1}}, "states_at_the_fermi_level_per_eV_per_atom": 0.24, "mean_states_per_eV_per_atom_in_ranges_from_the_fermi_level": {"−1.5 to 0 eV": 0.63, "−0.3 to 0 eV": 0.25, "0 to 0.3 eV": 0.21, "0 to 1.5 eV": 0.27}, "shares_at_the_fermi_level_percent": {"Co 3d": 37, "Si 3p": 35, "Y 4d": 15, "the rest": 13}, "states_at_the_fermi_level_per_eV_per_atom_of_its_element": {"Y 4d": 0.26, "Co 3d": 0.31, "Si 3p": 0.14}}, "structure": {"cell": {"a": 16.148, "b": 3.885, "c": 6.185}, "sites": [["Y", "4c", 0.1406, 0.25, 0.0126], ["Co", "4c", 0.2112, 0.25, 0.4872], ["Co", "4c", 0.4658, 0.25, 0.2465], ["Si", "4c", 0.0656, 0.25, 0.529], ["Si", "4c", 0.2969, 0.25, 0.7881], ["Si", "4c", 0.3197, 0.25, 0.183], ["Si", "4c", 0.4739, 0.25, 0.634]], "relaxed_in": "r²SCAN", "starting_structure": "a calculated one from the Alexandria database"}, "ground_state": {"method": "r²SCAN", "program": "our DFT code", "energy_above_hull_meV_per_atom": 92, "magnetic_order": "none"}, "notes_on_the_results": {"notes": ["Within 1.5 eV of the Fermi level the density of states, per eV and atom and averaged over about 0.1 eV, is highest (1.14) at −1.40 eV. Within 1.5 eV of the Fermi level it is lowest (0.10) at +0.70 eV."]}, "run_times": {"this_property": ["Our DFT code, r²SCAN single point with density of states (28 atoms, 162 k-points, 748-point k-mesh for the density of states): 52 s on 16 vCPUs (AMD EPYC)."]}}